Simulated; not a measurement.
{"formula": "Cu2NiF8", "space_group": "P2_1/c", "property": "magnetic ordering temperature, exchange couplings and magnons", "method": {"name": "r²SCAN+U (U = 3 eV on Cu and 2.4 eV on Ni) fit to collinear orders' energies, with a classical Monte Carlo", "program": "The DFT code and UppASD 6.0.2", "known_error": "On oxides and fluorides with a U it was mostly too low, and came within a quarter of the measured ordering temperature for 7 of 9 in our first test but only 1 of 11 in a second, where it gave 0.1 to 2 times the measured one, and it was far too high for a ferromagnetic iodide."}, "notes": ["These values belong to the calculated collinear order, which may well not be the real one, and another order would have others.", "The couplings are from the energies of collinear orders, with the relaxed crystal held. 13 runs were made, in cells of up to 44 atoms. The k-meshes have 20 to 40 points.", "The Curie–Weiss temperature is much rougher than an ordering temperature, and can have the wrong sign where couplings compete.", "A coupling's neighbours are the number of such pairs that an atom of its first site has, on average.", "With the same couplings, quantum spins S would have mean-field and Curie–Weiss temperatures (S + 1)/S times as large as these classical ones.", "With a U the couplings and magnons may still be too strong. Classical spins order too low, which can hide that in the temperature.", "The remaining notes are on the crystal's structure and ground state.", "In our tests on five chlorides and bromides, the gap in r²SCAN with a U was up to 1.5 eV too narrow. We have tested no fluoride, whose gap may be several eV too narrow.", "r²SCAN+U can choose the wrong magnetic order, or give one to a crystal that really has none."], "caution": "The crystal's structure or ground state is in some doubt; see the notes after the results.", "structure": {"cell": {"a": 5.25, "b": 4.897, "c": 10.535, "beta": 108.63}, "sites": [["Cu", "4e", 0.3711, 0.2423, 0.3146], ["Ni", "2a", 0, 0, 0], ["F", "4e", 0.0817, 0.2032, 0.1717], ["F", "4e", 0.1673, 0.2195, 0.4203], ["F", "4e", 0.3394, 0.7126, 0.5432], ["F", "4e", 0.4266, 0.7506, 0.2895]], "relaxed_in": "r²SCAN+U (U = 3 eV on Cu and 2.4 eV on Ni)", "starting_structure": "a guess, made by putting other elements into another crystal's structure, and relaxing or resizing it with learned potentials"}, "values": {"curie_temperature_K": 5.6, "mean_field_temperature_K": 8.6, "curie_weiss_temperature_K": 8.6, "model_keeps_the_order": true, "magnon_bandwidth_meV": 4.4, "spin_wave_stiffness_meV_Å2": 6.3, "exchange_stiffness_pJ_per_m": 0.04, "mean_spins_with_what_they_induce_μB": {"Ni": 2.0}, "chief_couplings": [{"pair": "Ni–Ni", "distance_Å": 4.9, "neighbours": 2, "J_meV": -0.13}, {"pair": "Ni–Ni", "distance_Å": 5.25, "neighbours": 2, "J_meV": 0.58}, {"pair": "Ni–Ni", "distance_Å": 5.81, "neighbours": 4, "J_meV": 0.26}, {"pair": "Ni–Ni", "distance_Å": 6.61, "neighbours": 4, "J_meV": 0.07}]}, "ground_state": {"method": "r²SCAN+U", "program": "dft", "energy_above_hull_meV_per_atom": 92, "magnetic_order": "ferromagnetic", "kind_of_order_is_decided_in_this_method": false}, "notes_on_the_results": {"notes": ["They are fitted to E = −Σ J e·e over pairs of unit vectors, so a positive J favours parallel spins. There are 5 couplings, out to 7.2 Å, which take in those of longer bonds. Of the couplings, 1 is too small to tell from none, and taken as none. The fit has no separate term for one bond within that reach, at 7.18 Å, so its coupling is either missing or taken in by others. The fit misses the energies by 0.02 meV per spin, where those energies span 2.2 meV per spin.", "All of one atom's couplings add up to: Ni +2.22 meV.", "In the model this order is stable against every small turn, so no spiral, canting or other order lies lower.", "The magnons are from linear spin-wave theory without anisotropy. Their stiffness is the geometric mean of three principal values that run from 0.79 to 20 meV Å².", "The remaining notes are on the crystal's structure and ground state.", "The magnetic order is undecided, since the lowest states are too close to rank with confidence.", "The gap depends on the order: in r²SCAN+U and on the same k-points, another state, with opposed spins and no net moment, has a gap that is 0.05 eV wider."]}, "run_times": {"this_property": ["r²SCAN+U single point, 12 runs (spin-polarised): from 14 s (22 atoms, 40 k-points) to 41 s (44 atoms, 24 k-points) on 16 vCPUs, summing to 5.7 min.", "r²SCAN+U single point (22 atoms, 40 k-points, spin-polarised): 15 s on 4 vCPUs (AMD EPYC).", "UppASD, classical Heisenberg Monte Carlo temperature scan with the model's ground state and spin waves (2 spins and 12 couplings per cell, supercells of some thousands of spins): 38 s on 16 vCPUs (AMD EPYC).", "Together these used 1.7 vCPU-hours."]}}